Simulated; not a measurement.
{"formula": "V3Pd12Al", "space_group": "P4/mmm", "property": "Bader charges", "method": {"name": "r²SCAN, with Bader's analysis of the density", "program": "our DFT code", "known_error": "In our tests on over 100 crystals, our DFT code's and VASP's mean charges of an element differed by 0.01 e in the median, and by about 0.3 e at most, in perchlorates, where our DFT code's match a calculation with all the electrons."}, "notes": ["Sites are numbered by element in the order of the structure's list, and are given only where an element's atoms differ by 0.05 e or more.", "A Bader charge is not an oxidation state: in a salt it's usually smaller, and in an alloy it also counts how the atoms share the space.", "Our own script averages the atoms' charges, and gives any maximum of the density on a bond between two like atoms of a non-metal or metalloid to those atoms.", "Electrons between the atoms, as in an electride, count as an atom's unless the density has a maximum there.", "The remaining notes are on the crystal's structure and ground state.", "r²SCAN can give a metal moments that are too large, or that the real one lacks, and can choose the wrong order."], "structure": {"cell": {"a": 3.872, "c": 15.552}, "sites": [["V", "1a", 0, 0, 0], ["V", "2g", 0, 0, 0.2519], ["Pd", "1c", 0.5, 0.5, 0], ["Pd", "1d", 0.5, 0.5, 0.5], ["Pd", "2h", 0.5, 0.5, 0.2504], ["Pd", "4i", 0, 0.5, 0.1257], ["Pd", "4i", 0, 0.5, 0.3746], ["Al", "1b", 0, 0, 0.5]], "relaxed_in": "r²SCAN", "starting_structure": "a calculated one from the Alexandria database"}, "values": {"mean_charges_e": {"V": 1.28, "Pd": -0.46, "Al": 1.68}, "charges_of_unlike_sites_e": {"Pd1": -0.43, "Pd2": -0.61, "Pd3": -0.41, "Pd4": -0.42, "Pd5": -0.5}, "mean_basin_volumes_Å3": {"V": 10.2, "Pd": 16.3, "Al": 7.6}}, "ground_state": {"method": "r²SCAN", "program": "our DFT code", "energy_above_hull_meV_per_atom": 4, "magnetic_order": "antiferromagnetic"}, "run_times": {"this_property": ["Our DFT code, r²SCAN single point with Bader charges (32 atoms, 400 k-points, spin-polarised): 2.1 min on 16 vCPUs (AMD EPYC)."]}}